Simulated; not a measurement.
{"material": "V on GaN(0001)", "family": "contacts to nitride semiconductors", "design": {"semiconductor": "GaN", "face": "(0001)", "contact": "V"}, "name": "V on GaN(0001)", "semiconductor": "GaN", "semiconductor_face": "(0001)", "contact": "V", "contact_structure": "bcc", "contact_space_group": "Im-3m", "spin": "none, so any magnetic order is left out", "terminating_element": null, "segregated_element": null, "method": "Periodic cells of alternating semiconductor and contact, each with two interfaces and its own orientation of the contact, which takes the strain. The learned potential PET-MAD chose each cell's endings and arrangement. Our DFT code then relaxed all but the semiconductor's middle in r²SCAN (PAW, 480 eV). A barrier joins r²SCAN's Fermi level to the bulk's HSE06 band edges through the electrostatic potential in that middle, with spin–orbit coupling in the valence edge. It is the named face's, and the interface energy is the mean of that face's and the opposite one's. The interface energy is against the bulk semiconductor and the strained contact, whose strain energy is the learned potential's, at the chemical potentials given, which are in the middle of any range that is left free, and against the pure element for any added atoms. That with no reservoir has each cell at the potentials that favour it least, of those that the two crystals allow. A relaxation has settled once its forces are under 0.12 eV/Å and the next step promises under 0.03 eV, or once they are under 0.35 eV/Å and two steps have gained under 0.03 eV.", "check_against_measurements": {"summary": "This method failed its comparison with measurements on such contacts. Against published electron barriers of 13 contacts on GaN and AlN, it was 1.16 eV off (root mean square), though studies of n-type and p-type layers differ by more than that among themselves. Within one study, the difference between two contacts was 1.00 eV off, which is worse than the 0.42 eV of predicting none. AlGaN₂, BN, most compounds and interface energies are unchecked. That comparison came before the search was made to favour stoichiometric faces, and a rerun of most of its cases was still worse than predicting none. The calculated gaps of GaN and AlN are 3.15 and 5.61 eV, against a measured 3.43 (Liu et al., MRS Proceedings) and 6.02 (Physical Review B 82, 075208, 2010). So these values are this method's, and aren't known to be a real contact's.", "properties": {}}, "notes": ["on this polar face the barrier is rough, as the potential's slope in the semiconductor's middle is followed in a straight line to the face", "every interface is clean and at 0 K; the search lets the outer 3 to 4 Å of each crystal mix, which for a reactive metal can take up most or all of the contact, as that may be only 11 Å thick", "the search is short and can miss the lowest arrangement, and the barriers have no image lowering or band bending", "the k-mesh is shifted to leave out the zone's centre, so states at a band's very edge aren't sampled; a negative barrier means that the Fermi level lies in the band, and its size is rough", "VASP supplied the band edges' small steps from the k-mesh to the true extrema, and the spin–orbit shift", "in choosing the cells, any more or less N than a stoichiometric face has was priced at whichever end of the semiconductor's range of chemical potentials favours it least", "the search could add or remove outer atoms, so the element that meets the contact needn't be the one that usually ends this face"], "caution": "Some of these results are doubtful; see the notes after them.", "electron_barrier_eV": 0.72, "hole_barrier_eV": 2.43, "hse06_band_gap_eV": 3.15, "interface_energy_J_per_m2": -0.62, "interface_energy_with_no_reservoir_J_per_m2": 0.03, "values_are": "means over the cells", "cells_without_a_result": 0, "barrier_standard_error_eV": 0.28, "barrier_standard_error_is": "from these cells' scatter", "chemical_potentials_against_the_elements_eV": {"Ga": -0.65, "N": -0.65, "V": 0.0}, "cells": [{"contact_face": "(110)", "contact_strains_percent": [4.2, -2.3], "area_angstrom2": 70.4, "formula": "Ga64N72V76", "electron_barrier_eV": 1.0, "hole_barrier_eV": 2.16, "interface_energy_J_per_m2": -0.65, "rough_electron_barrier_at_the_opposite_face_eV": 0.17, "k_mesh": [4, 2, 1], "largest_force_eV_per_angstrom": 0.09, "relaxation_settled": true, "thickest_mixed_layer_angstrom": 1.3, "contact_atoms": 76, "contact_atoms_over_3.6_angstrom_from_the_semiconductors": 37, "structure_from_the_learned_potential": {"lattice_angstrom": [[6.377, 0.0, 0.0], [0.0, 11.045, 0.0], [-0.347, 0.762, 35.864]], "species": ["V", "V", "V", "V", "V", "V", "V", "V", "V", "V", "V", "N", "N", "V", "V", "V", "V", "V", "V", "V", "V", "V", "V", "V", "N", "N", "N", "N", "N", "Ga", "Ga", "Ga", "Ga", "Ga", "Ga", "Ga", "Ga", "N", "N", "N", "N", "N", "N", "N", "N", "Ga", "Ga", "Ga", "Ga", "Ga", "Ga", "Ga", "Ga", "N", "N", "N", "N", "N", "N", "N", "N", "Ga", "Ga", "Ga", "Ga", "Ga", "Ga", "Ga", "Ga", "N", "N", "N", "N", "N", "N", "N", "N", "Ga", "Ga", "Ga", "Ga", "Ga", "Ga", "Ga", "Ga", "N", "N", "N", "N", "N", "N", "N", "N", "Ga", "Ga", "Ga", "Ga", "Ga", "Ga", "Ga", "Ga", "N", "N", "N", "N", "N", "N", "N", "N", "Ga", "Ga", "Ga", "Ga", "Ga", "Ga", "Ga", "Ga", "N", "N", "N", "N", "N", "N", "N", "N", "Ga", "Ga", "Ga", "Ga", "Ga", "Ga", "Ga", "Ga", "N", "N", "N", "N", "Ga", "Ga", "Ga", "N", "Ga", "Ga", "N", "Ga", "N", "Ga", "N", "Ga", "N", "N", "V", "N", "N", "N", "V", "N", "N", "V", "V", "V", "V", "V", "N", "V", "V", "V", "N", "V", "V", "V", "V", "V", "V", "V", "V", "V", "V", "V", "V", "V", "V", "V", "V", "V", "V", "V", "V", "V", "V", "V", "V", "V", "V", "V", "V", "V", "V", "V", "V", "V", "V", "V", "V", "V", "V", "V", "V", "V", "V", "V", "V"], "cartesian_positions_angstrom": [[0.934, 2.927, -14.501], [2.736, 0.923, -14.488], [0.399, 10.958, -14.476], [2.141, 8.942, -14.449], [3.242, 3.964, -14.438], [5.03, 1.94, -14.456], [5.527, 4.943, -14.424], [4.452, 9.975, -14.436], [3.822, 6.964, -14.37], [6.159, 7.958, -14.404], [1.486, 5.954, -14.38], [6.117, 7.972, -12.524], [1.451, 5.944, -12.505], [3.065, 2.448, -12.464], [0.787, 1.359, -12.453], [2.546, 10.463, -12.422], [4.238, 8.435, -12.31], [5.217, 3.462, -12.324], [1.188, 4.047, -12.272], [0.102, 9.808, -12.212], [4.714, 0.604, -12.234], [3.31, 5.516, -12.135], [5.899, 6.121, -12.084], [1.689, 7.787, -12.061], [4.594, 2.272, -10.938], [1.613, 2.46, -10.954], [6.335, 0.163, -10.878], [6.339, 4.558, -10.823], [3.205, 10.941, -10.634], [3.383, 7.28, -10.121], [1.612, 9.825, -10.081], [4.769, 9.902, -10.065], [4.616, 4.803, -10.029], [6.343, 7.578, -10.025], [6.298, 1.921, -10.021], [1.788, 4.74, -9.989], [3.074, 1.667, -9.923], [1.6, 10.096, -8.164], [3.227, 7.356, -8.134], [4.768, 4.605, -8.115], [4.798, 10.121, -8.125], [6.362, 1.871, -8.127], [1.613, 4.616, -8.099], [0.008, 7.375, -8.075], [3.157, 1.835, -8.053], [0.01, 11.037, -7.494], [6.373, 5.531, -7.47], [1.621, 8.262, -7.453], [3.193, 11.011, -7.453], [4.795, 8.288, -7.429], [4.762, 2.774, -7.445], [3.201, 5.544, -7.413], [1.575, 2.78, -7.429], [0.008, 0.003, -5.548], [3.189, 11.038, -5.523], [1.586, 2.766, -5.508], [6.376, 5.519, -5.528], [4.779, 2.762, -5.518], [3.19, 5.526, -5.496], [1.605, 8.283, -5.519], [4.787, 8.287, -5.502], [4.791, 10.13, -4.859], [1.595, 10.124, -4.859], [6.372, 1.836, -4.857], [4.787, 4.603, -4.852], [3.184, 1.837, -4.859], [1.59, 4.608, -4.851], [6.384, 7.362, -4.86], [3.195, 7.37, -4.847], [4.783, 10.125, -2.917], [1.594, 10.125, -2.917], [6.377, 1.841, -2.917], [4.783, 4.602, -2.917], [3.188, 1.841, -2.917], [1.594, 4.602, -2.917], [6.377, 7.363, -2.917], [3.188, 7.363, -2.917], [0.0, 0.0, -2.277], [3.188, 11.045, -2.277], [1.594, 2.761, -2.277], [6.377, 5.522, -2.277], [4.783, 2.761, -2.277], [3.188, 5.522, -2.277], [1.594, 8.284, -2.277], [4.783, 8.284, -2.277], [0.0, 0.0, -0.32], [3.188, 11.045, -0.32], [1.594, 2.761, -0.32], [6.377, 5.522, -0.32], [4.783, 2.761, -0.32], [3.188, 5.522, -0.32], [1.594, 8.284, -0.32], [4.783, 8.284, -0.32], [4.783, 10.125, 0.32], [1.594, 10.125, 0.32], [6.377, 1.841, 0.32], [4.783, 4.602, 0.32], [3.188, 1.841, 0.32], [1.594, 4.602, 0.32], [6.377, 7.363, 0.32], [3.188, 7.363, 0.32], [4.783, 10.125, 2.277], [1.594, 10.125, 2.277], [6.377, 1.841, 2.277], [4.783, 4.602, 2.277], [3.188, 1.841, 2.277], [1.594, 4.602, 2.277], [6.377, 7.363, 2.277], [3.188, 7.363, 2.277], [0.0, 0.0, 2.917], [3.188, 11.045, 2.917], [1.594, 2.761, 2.917], [6.377, 5.522, 2.917], [4.783, 2.761, 2.917], [3.188, 5.522, 2.917], [1.594, 8.284, 2.917], [4.783, 8.284, 2.917], [-0.004, 0.013, 4.881], [3.175, 11.045, 4.888], [1.6, 2.758, 4.915], [6.38, 5.524, 4.886], [4.784, 2.761, 4.893], [3.196, 5.502, 4.877], [1.582, 8.292, 4.873], [4.78, 8.282, 4.88], [4.781, 10.132, 5.472], [1.576, 10.126, 5.514], [6.37, 1.842, 5.505], [4.797, 4.603, 5.517], [3.204, 1.829, 5.509], [1.594, 4.616, 5.504], [6.38, 7.366, 5.499], [3.171, 7.35, 5.452], [3.161, 7.318, 7.384], [1.597, 4.613, 7.499], [4.779, 10.135, 7.426], [4.819, 4.594, 7.489], [3.173, -0.086, 8.11], [1.641, 8.25, 8.162], [1.618, 2.771, 7.965], [3.216, 1.81, 7.544], [4.784, 2.796, 8.182], [6.329, 0.007, 8.145], [1.547, 10.127, 7.485], [4.717, 8.278, 7.945], [-0.01, 1.859, 7.536], [3.228, 5.519, 8.102], [6.371, 7.377, 7.484], [0.022, 5.56, 8.242], [4.542, 8.155, 9.868], [3.407, 5.314, 10.069], [6.473, 7.68, 10.209], [4.725, 2.888, 10.329], [6.022, 0.395, 10.181], [2.169, 1.711, 10.664], [5.369, 4.71, 10.759], [3.296, 10.474, 10.039], [0.869, 4.064, 10.77], [0.243, 2.252, 10.789], [1.614, 5.78, 10.721], [2.619, 8.718, 10.71], [2.818, 3.516, 10.789], [5.192, 9.779, 10.793], [0.733, 9.137, 11.321], [4.112, 6.798, 11.13], [4.065, 1.077, 10.749], [1.511, 10.944, 10.785], [6.103, 6.594, 11.693], [4.674, 2.762, 12.779], [2.253, 1.698, 12.754], [6.203, 0.744, 12.88], [0.727, 3.737, 12.802], [3.915, 10.718, 12.914], [5.821, 8.556, 12.887], [1.586, 9.782, 13.006], [3.064, 4.78, 13.016], [3.536, 7.905, 13.184], [5.403, 5.683, 13.196], [1.425, 6.782, 12.919], [4.324, 1.224, 14.974], [6.676, 2.199, 14.956], [4.992, 4.121, 15.092], [2.644, 3.198, 14.992], [0.965, 5.2, 15.051], [5.567, 7.225, 15.157], [3.26, 6.185, 15.142], [1.453, 8.233, 15.078], [6.057, 10.264, 15.011], [3.755, 9.294, 15.112], [1.976, 11.295, 15.044], [4.657, 2.688, 17.148], [0.615, 3.692, 17.157], [5.26, 5.706, 17.214], [2.927, 4.694, 17.188], [1.197, 6.71, 17.211], [5.807, 8.73, 17.195], [3.488, 7.729, 17.225], [1.726, 9.736, 17.189], [6.377, 0.699, 17.14], [4.053, 10.737, 17.157], [2.331, 1.696, 17.138], [4.935, 4.213, 19.302], [0.877, 5.193, 19.299], [5.517, 7.187, 19.332], [3.186, 6.233, 19.361], [1.454, 8.247, 19.329], [6.108, 10.246, 19.295], [3.793, 9.205, 19.329], [2.065, 11.218, 19.284], [6.691, 2.194, 19.267], [4.377, 1.179, 19.279], [2.632, 3.192, 19.277]]}, "structure_relaxed_in_r2scan": {"lattice_angstrom": [[6.377, 0.0, 0.0], [0.0, 11.045, 0.0], [-0.384, 0.676, 35.815]], "species": ["V", "V", "V", "V", "V", "V", "V", "V", "V", "V", "V", "N", "N", "V", "V", "V", "V", "V", "V", "V", "V", "V", "V", "V", "N", "N", "N", "N", "N", "Ga", "Ga", "Ga", "Ga", "Ga", "Ga", "Ga", "Ga", "N", "N", "N", "N", "N", "N", "N", "N", "Ga", "Ga", "Ga", "Ga", "Ga", "Ga", "Ga", "Ga", "N", "N", "N", "N", "N", "N", "N", "N", "Ga", "Ga", "Ga", "Ga", "Ga", "Ga", "Ga", "Ga", "N", "N", "N", "N", "N", "N", "N", "N", "Ga", "Ga", "Ga", "Ga", "Ga", "Ga", "Ga", "Ga", "N", "N", "N", "N", "N", "N", "N", "N", "Ga", "Ga", "Ga", "Ga", "Ga", "Ga", "Ga", "Ga", "N", "N", "N", "N", "N", "N", "N", "N", "Ga", "Ga", "Ga", "Ga", "Ga", "Ga", "Ga", "Ga", "N", "N", "N", "N", "N", "N", "N", "N", "Ga", "Ga", "Ga", "Ga", "Ga", "Ga", "Ga", "Ga", "N", "N", "N", "N", "Ga", "Ga", "Ga", "N", "Ga", "Ga", "N", "Ga", "N", "Ga", "N", "Ga", "N", "N", "V", "N", "N", "N", "V", "N", "N", "V", "V", "V", "V", "V", "N", "V", "V", "V", "N", "V", "V", "V", "V", "V", "V", "V", "V", "V", "V", "V", "V", "V", "V", "V", "V", "V", "V", "V", "V", "V", "V", "V", "V", "V", "V", "V", "V", "V", "V", "V", "V", "V", "V", "V", "V", "V", "V", "V", "V", "V", "V", "V", "V"], "cartesian_positions_angstrom": [[0.942, 2.969, -14.537], [2.738, 0.988, -14.544], [0.396, 11.054, -14.502], [2.152, 9.036, -14.433], [3.26, 4.03, -14.447], [5.032, 2.013, -14.501], [5.528, 5.005, -14.417], [4.438, 10.031, -14.462], [3.822, 7.032, -14.349], [6.166, 8.029, -14.384], [1.503, 6.01, -14.38], [6.117, 8.053, -12.475], [1.427, 6.001, -12.502], [3.048, 2.496, -12.446], [0.797, 1.426, -12.462], [2.549, 10.543, -12.414], [4.223, 8.506, -12.367], [5.205, 3.512, -12.322], [1.133, 4.11, -12.305], [0.117, 9.885, -12.248], [4.719, 0.676, -12.291], [3.28, 5.513, -12.149], [5.879, 6.193, -12.092], [1.674, 7.814, -12.022], [4.576, 2.339, -10.901], [1.571, 2.5, -10.922], [6.313, 0.14, -10.844], [6.344, 4.654, -10.817], [3.188, 10.953, -10.594], [3.434, 7.292, -10.158], [1.62, 9.792, -10.088], [4.764, 9.904, -10.085], [4.587, 4.814, -10.067], [6.355, 7.551, -9.99], [6.278, 1.904, -10.026], [1.799, 4.766, -10.009], [3.054, 1.686, -9.931], [1.596, 10.095, -8.14], [3.232, 7.361, -8.13], [4.758, 4.608, -8.121], [4.796, 10.121, -8.108], [6.352, 1.863, -8.111], [1.607, 4.617, -8.088], [0.011, 7.374, -8.037], [3.148, 1.838, -8.041], [0.007, 11.031, -7.498], [6.364, 5.521, -7.482], [1.631, 8.262, -7.46], [3.19, 11.01, -7.471], [4.79, 8.29, -7.432], [4.754, 2.778, -7.46], [3.196, 5.548, -7.431], [1.565, 2.782, -7.441], [0.008, 0.004, -5.533], [3.188, 11.041, -5.517], [1.582, 2.769, -5.502], [6.373, 5.52, -5.521], [4.774, 2.766, -5.514], [3.188, 5.529, -5.493], [1.608, 8.283, -5.507], [4.786, 8.29, -5.489], [4.788, 10.132, -4.869], [1.595, 10.124, -4.87], [6.369, 1.839, -4.869], [4.783, 4.605, -4.863], [3.181, 1.839, -4.872], [1.588, 4.609, -4.863], [6.384, 7.363, -4.872], [3.195, 7.37, -4.854], [4.783, 10.125, -2.917], [1.594, 10.125, -2.917], [6.377, 1.841, -2.917], [4.783, 4.602, -2.917], [3.188, 1.841, -2.917], [1.594, 4.602, -2.917], [6.377, 7.363, -2.917], [3.188, 7.363, -2.917], [0.0, 0.0, -2.277], [3.188, 11.045, -2.277], [1.594, 2.761, -2.277], [6.377, 5.522, -2.277], [4.783, 2.761, -2.277], [3.188, 5.522, -2.277], [1.594, 8.284, -2.277], [4.783, 8.284, -2.277], [0.0, 0.0, -0.32], [3.188, 11.045, -0.32], [1.594, 2.761, -0.32], [6.377, 5.522, -0.32], [4.783, 2.761, -0.32], [3.188, 5.522, -0.32], [1.594, 8.284, -0.32], [4.783, 8.284, -0.32], [4.783, 10.125, 0.32], [1.594, 10.125, 0.32], [6.377, 1.841, 0.32], [4.783, 4.602, 0.32], [3.188, 1.841, 0.32], [1.594, 4.602, 0.32], [6.377, 7.363, 0.32], [3.188, 7.363, 0.32], [4.783, 10.125, 2.277], [1.594, 10.125, 2.277], [6.377, 1.841, 2.277], [4.783, 4.602, 2.277], [3.188, 1.841, 2.277], [1.594, 4.602, 2.277], [6.377, 7.363, 2.277], [3.188, 7.363, 2.277], [0.0, 0.0, 2.917], [3.188, 11.045, 2.917], [1.594, 2.761, 2.917], [6.377, 5.522, 2.917], [4.783, 2.761, 2.917], [3.188, 5.522, 2.917], [1.594, 8.284, 2.917], [4.783, 8.284, 2.917], [0.001, 0.01, 4.864], [3.179, 11.047, 4.873], [1.599, 2.763, 4.875], [6.385, 5.522, 4.859], [4.778, 2.762, 4.876], [3.193, 5.511, 4.861], [1.59, 8.295, 4.857], [4.777, 8.283, 4.862], [4.784, 10.134, 5.481], [1.582, 10.126, 5.526], [6.379, 1.853, 5.516], [4.799, 4.608, 5.519], [3.186, 1.839, 5.537], [1.594, 4.603, 5.528], [6.385, 7.362, 5.494], [3.17, 7.352, 5.479], [3.159, 7.336, 7.409], [1.606, 4.611, 7.474], [4.788, 10.127, 7.427], [4.826, 4.614, 7.469], [3.188, -0.062, 8.1], [1.615, 8.25, 8.211], [1.6, 2.779, 8.192], [3.195, 1.81, 7.512], [4.782, 2.786, 8.119], [6.345, 0.03, 8.113], [1.565, 10.125, 7.486], [4.742, 8.268, 7.958], [-0.003, 1.857, 7.469], [3.222, 5.512, 8.089], [6.374, 7.38, 7.429], [0.043, 5.574, 8.23], [4.608, 8.19, 9.887], [3.385, 5.306, 10.07], [6.503, 7.705, 10.356], [4.744, 2.842, 10.133], [6.115, 0.349, 10.134], [2.202, 1.677, 10.836], [5.325, 4.621, 10.785], [3.341, 10.526, 10.057], [0.85, 4.028, 10.836], [0.292, 2.227, 10.779], [1.584, 5.755, 10.768], [2.693, 8.701, 10.8], [2.801, 3.497, 10.782], [5.225, 9.808, 10.814], [0.768, 9.094, 11.46], [4.135, 6.787, 11.114], [4.116, 1.117, 10.82], [1.586, 10.924, 10.839], [6.089, 6.468, 11.684], [4.664, 2.76, 12.936], [2.243, 1.706, 12.842], [6.173, 0.746, 12.951], [0.718, 3.75, 12.864], [3.931, 10.724, 12.975], [5.726, 8.686, 12.992], [1.601, 9.789, 13.076], [3.048, 4.782, 13.036], [3.5, 7.848, 13.243], [5.336, 5.712, 13.257], [1.354, 6.811, 12.948], [4.309, 1.255, 15.039], [6.669, 2.213, 15.058], [4.972, 4.13, 15.161], [2.621, 3.206, 15.06], [0.94, 5.203, 15.081], [5.515, 7.26, 15.167], [3.21, 6.172, 15.193], [1.431, 8.258, 15.128], [6.026, 10.314, 15.063], [3.734, 9.315, 15.139], [1.957, 11.305, 15.126], [4.648, 2.708, 17.173], [0.592, 3.714, 17.157], [5.236, 5.721, 17.232], [2.899, 4.719, 17.198], [1.16, 6.73, 17.201], [5.784, 8.73, 17.19], [3.45, 7.733, 17.244], [1.703, 9.753, 17.217], [6.36, 0.704, 17.181], [4.042, 10.719, 17.163], [2.312, 1.69, 17.143], [4.909, 4.234, 19.284], [0.849, 5.216, 19.246], [5.502, 7.191, 19.286], [3.144, 6.236, 19.354], [1.419, 8.248, 19.293], [6.076, 10.21, 19.255], [3.781, 9.176, 19.29], [2.059, 11.189, 19.255], [6.67, 2.189, 19.258], [4.355, 1.169, 19.233], [2.611, 3.199, 19.22]]}}, {"contact_face": "(211)", "contact_strains_percent": [6.9, -5.5], "area_angstrom2": 44.0, "formula": "Ga40N46V42", "electron_barrier_eV": 0.45, "hole_barrier_eV": 2.71, "interface_energy_J_per_m2": -0.59, "rough_electron_barrier_at_the_opposite_face_eV": 0.56, "depth_of_the_deepest_atom_whose_bonding_differs_from_the_bulks_angstrom": 5.1, "k_mesh": [6, 4, 1], "largest_force_eV_per_angstrom": 0.116, "relaxation_settled": true, "thickest_mixed_layer_angstrom": 1.2, "contact_atoms": 42, "contact_atoms_over_3.6_angstrom_from_the_semiconductors": 12, "structure_from_the_learned_potential": {"lattice_angstrom": [[0.0, 5.523, 0.0], [-7.971, -2.761, 0.0], [0.746, 1.456, 34.865]], "species": ["V", "V", "V", "V", "V", "V", "V", "V", "N", "N", "N", "N", "V", "V", "V", "V", "N", "N", "Ga", "Ga", "Ga", "Ga", "Ga", "N", "N", "N", "N", "N", "Ga", "Ga", "Ga", "Ga", "Ga", "N", "N", "N", "N", "N", "Ga", "Ga", "Ga", "Ga", "Ga", "N", "N", "N", "N", "N", "Ga", "Ga", "Ga", "Ga", "Ga", "N", "N", "N", "N", "N", "Ga", "Ga", "Ga", "Ga", "Ga", "N", "N", "N", "N", "N", "Ga", "Ga", "Ga", "Ga", "Ga", "N", "N", "N", "N", "N", "Ga", "Ga", "Ga", "Ga", "Ga", "Ga", "Ga", "N", "N", "Ga", "Ga", "N", "N", "N", "Ga", "V", "V", "N", "N", "N", "N", "N", "V", "V", "V", "V", "V", "V", "V", "V", "V", "V", "V", "V", "V", "V", "V", "V", "V", "V", "V", "V", "V", "V", "V", "V", "V", "V", "V", "V"], "cartesian_positions_angstrom": [[-0.868, 1.292, -15.158], [-0.778, 4.034, -15.16], [-4.829, 1.06, -14.894], [-4.854, -1.617, -14.665], [-3.006, 2.168, -13.817], [-6.634, 2.093, -13.761], [-2.295, -0.355, -13.624], [-7.363, -0.397, -13.537], [-0.44, 4.109, -13.164], [-1.294, 1.393, -13.152], [-3.594, 3.969, -13.037], [-6.134, -1.706, -12.897], [-4.892, -0.011, -12.506], [-1.746, 3.1, -12.005], [-0.09, 0.245, -12.06], [-4.718, 2.83, -11.938], [-4.711, 0.963, -10.818], [-3.099, 3.457, -10.552], [-6.462, 2.019, -10.112], [-8.117, -0.852, -10.087], [-1.6, 4.816, -10.037], [-4.709, -0.984, -10.026], [-3.035, 1.616, -9.937], [-6.378, 1.856, -8.161], [-0.004, 1.854, -8.139], [-4.774, -0.914, -8.113], [-1.58, 4.603, -8.092], [-3.191, 1.808, -8.02], [-4.784, 2.754, -7.458], [-7.962, -2.751, -7.457], [-1.596, 2.768, -7.443], [-6.378, 0.018, -7.489], [-3.176, -0.022, -7.4], [-6.376, 0.006, -5.542], [-3.189, -0.012, -5.482], [-4.788, 2.762, -5.519], [0.006, 0.006, -5.522], [-1.588, 2.763, -5.507], [0.007, 1.845, -4.864], [-4.792, -0.923, -4.858], [-6.376, 1.841, -4.863], [-1.585, 4.602, -4.854], [-3.188, 1.843, -4.861], [0.0, 1.841, -2.917], [-4.783, -0.92, -2.917], [-6.377, 1.841, -2.917], [-1.594, 4.602, -2.917], [-3.188, 1.841, -2.917], [-6.377, 0.0, -2.277], [-3.188, 0.0, -2.277], [-4.783, 2.761, -2.277], [0.0, 0.0, -2.277], [-1.594, 2.761, -2.277], [-6.377, 0.0, -0.32], [-3.188, 0.0, -0.32], [-4.783, 2.761, -0.32], [0.0, 0.0, -0.32], [-1.594, 2.761, -0.32], [0.0, 1.841, 0.32], [-4.783, -0.92, 0.32], [-6.377, 1.841, 0.32], [-1.594, 4.602, 0.32], [-3.188, 1.841, 0.32], [0.0, 1.841, 2.277], [-4.783, -0.92, 2.277], [-6.377, 1.841, 2.277], [-1.594, 4.602, 2.277], [-3.188, 1.841, 2.277], [-6.377, 0.0, 2.917], [-3.188, 0.0, 2.917], [-4.783, 2.761, 2.917], [0.0, 0.0, 2.917], [-1.594, 2.761, 2.917], [-6.395, 0.001, 4.899], [-3.185, -0.03, 4.879], [-4.804, 2.762, 4.882], [-0.002, 0.018, 4.893], [-1.566, 2.765, 4.886], [-0.001, 1.836, 5.567], [-4.801, -0.914, 5.556], [-6.406, 1.841, 5.508], [-1.567, 4.6, 5.512], [-3.175, 1.835, 5.402], [-3.252, -0.051, 7.919], [-1.667, 2.764, 8.153], [-6.404, 1.852, 7.511], [-7.96, -0.919, 7.633], [-0.0, -0.003, 8.279], [-4.752, 2.886, 7.864], [-1.54, 4.607, 7.512], [-3.164, 1.821, 7.323], [-5.615, 0.06, 9.959], [-6.276, -0.014, 8.099], [-4.139, 4.198, 9.997], [-4.05, 1.409, 10.127], [-2.543, 2.791, 9.977], [-8.062, 0.038, 10.914], [-5.281, 2.788, 10.664], [-2.857, 0.011, 10.636], [-8.047, 2.807, 10.552], [-1.528, 1.424, 11.052], [-1.578, 4.155, 11.084], [-6.588, -1.327, 11.072], [-6.593, 1.405, 11.09], [-4.231, 2.744, 12.348], [-3.91, -0.004, 12.347], [-8.063, -0.097, 12.835], [-8.066, 2.672, 12.753], [-6.042, 0.866, 13.683], [-6.075, -1.883, 13.724], [-2.106, 3.629, 13.682], [-2.074, 0.882, 13.731], [-4.074, 1.74, 14.854], [-8.059, 1.736, 15.06], [-4.071, -1.017, 14.864], [-8.058, -1.042, 15.093], [-5.985, 2.67, 16.211], [-2.153, -0.083, 16.216], [-5.989, -0.077, 16.197], [-2.169, 2.681, 16.208], [-8.053, -1.902, 17.383], [-4.08, 0.82, 17.511], [-8.057, 0.863, 17.375], [-4.083, 3.582, 17.505], [-2.101, 1.723, 18.698], [-6.049, 1.698, 18.714], [-2.113, 4.502, 18.651], [-6.045, -1.044, 18.662]]}, "structure_relaxed_in_r2scan": {"lattice_angstrom": [[0.0, 5.523, 0.0], [-7.971, -2.761, 0.0], [0.776, 1.409, 34.845]], "species": ["V", "V", "V", "V", "V", "V", "V", "V", "N", "N", "N", "N", "V", "V", "V", "V", "N", "N", "Ga", "Ga", "Ga", "Ga", "Ga", "N", "N", "N", "N", "N", "Ga", "Ga", "Ga", "Ga", "Ga", "N", "N", "N", "N", "N", "Ga", "Ga", "Ga", "Ga", "Ga", "N", "N", "N", "N", "N", "Ga", "Ga", "Ga", "Ga", "Ga", "N", "N", "N", "N", "N", "Ga", "Ga", "Ga", "Ga", "Ga", "N", "N", "N", "N", "N", "Ga", "Ga", "Ga", "Ga", "Ga", "N", "N", "N", "N", "N", "Ga", "Ga", "Ga", "Ga", "Ga", "Ga", "Ga", "N", "N", "Ga", "Ga", "N", "N", "N", "Ga", "V", "V", "N", "N", "N", "N", "N", "V", "V", "V", "V", "V", "V", "V", "V", "V", "V", "V", "V", "V", "V", "V", "V", "V", "V", "V", "V", "V", "V", "V", "V", "V", "V", "V", "V"], "cartesian_positions_angstrom": [[-0.892, 1.254, -15.171], [-0.816, 4.004, -15.158], [-4.874, 1.131, -14.829], [-4.887, -1.586, -14.64], [-3.018, 2.239, -13.843], [-6.7, 2.178, -13.696], [-2.31, -0.328, -13.638], [-7.382, -0.416, -13.605], [-0.405, 4.092, -13.126], [-1.358, 1.419, -13.114], [-3.609, 4.018, -13.017], [-6.136, -1.627, -12.852], [-4.89, -0.013, -12.503], [-1.766, 3.112, -12.037], [-0.184, 0.288, -12.011], [-4.715, 2.814, -11.962], [-4.763, 0.963, -10.789], [-3.012, 3.34, -10.558], [-6.489, 1.998, -10.138], [-7.971, -0.84, -10.076], [-1.626, 4.816, -10.047], [-4.758, -1.046, -10.048], [-3.038, 1.506, -9.933], [-6.377, 1.855, -8.152], [0.004, 1.859, -8.119], [-4.764, -0.922, -8.111], [-1.578, 4.602, -8.084], [-3.184, 1.802, -8.007], [-4.782, 2.748, -7.474], [-7.959, -2.754, -7.471], [-1.592, 2.767, -7.458], [-6.366, 0.021, -7.496], [-3.173, -0.029, -7.406], [-6.37, 0.004, -5.532], [-3.186, -0.014, -5.472], [-4.785, 2.761, -5.515], [0.007, 0.004, -5.515], [-1.586, 2.761, -5.503], [0.008, 1.843, -4.874], [-4.788, -0.926, -4.866], [-6.374, 1.84, -4.873], [-1.582, 4.598, -4.863], [-3.187, 1.842, -4.873], [0.0, 1.841, -2.917], [-4.783, -0.92, -2.917], [-6.377, 1.841, -2.917], [-1.594, 4.602, -2.917], [-3.188, 1.841, -2.917], [-6.377, 0.0, -2.277], [-3.188, 0.0, -2.277], [-4.783, 2.761, -2.277], [0.0, 0.0, -2.277], [-1.594, 2.761, -2.277], [-6.377, 0.0, -0.32], [-3.188, 0.0, -0.32], [-4.783, 2.761, -0.32], [0.0, 0.0, -0.32], [-1.594, 2.761, -0.32], [0.0, 1.841, 0.32], [-4.783, -0.92, 0.32], [-6.377, 1.841, 0.32], [-1.594, 4.602, 0.32], [-3.188, 1.841, 0.32], [0.0, 1.841, 2.277], [-4.783, -0.92, 2.277], [-6.377, 1.841, 2.277], [-1.594, 4.602, 2.277], [-3.188, 1.841, 2.277], [-6.377, 0.0, 2.917], [-3.188, 0.0, 2.917], [-4.783, 2.761, 2.917], [0.0, 0.0, 2.917], [-1.594, 2.761, 2.917], [-6.404, 0.006, 4.885], [-3.191, -0.028, 4.868], [-4.806, 2.764, 4.861], [-0.006, 0.026, 4.878], [-1.576, 2.768, 4.874], [-0.009, 1.841, 5.567], [-4.816, -0.912, 5.59], [-6.405, 1.849, 5.508], [-1.571, 4.606, 5.515], [-3.19, 1.835, 5.417], [-3.224, -0.052, 7.952], [-1.689, 2.774, 8.136], [-6.4, 1.879, 7.479], [-7.983, -0.907, 7.603], [0.005, 0.015, 8.302], [-4.766, 2.918, 7.908], [-1.53, 4.613, 7.487], [-3.195, 1.826, 7.325], [-5.588, 0.063, 9.901], [-6.341, 0.03, 8.098], [-4.103, 4.2, 10.026], [-4.054, 1.421, 10.138], [-2.52, 2.79, 9.955], [-8.033, 0.048, 10.892], [-5.212, 2.792, 10.781], [-2.863, 0.018, 10.701], [-8.024, 2.82, 10.444], [-1.537, 1.446, 11.077], [-1.537, 4.161, 11.097], [-6.56, -1.305, 11.059], [-6.557, 1.432, 11.158], [-4.168, 2.737, 12.427], [-3.807, -0.04, 12.431], [-8.035, -0.1, 12.845], [-8.066, 2.68, 12.744], [-6.004, 0.838, 13.722], [-6.053, -1.934, 13.79], [-2.084, 3.612, 13.749], [-2.047, 0.862, 13.847], [-4.063, 1.722, 14.935], [-8.03, 1.703, 15.096], [-4.05, -1.046, 14.931], [-8.019, -1.073, 15.115], [-5.969, 2.645, 16.24], [-2.141, -0.115, 16.254], [-5.972, -0.108, 16.219], [-2.158, 2.664, 16.239], [-8.049, -1.957, 17.375], [-4.081, 0.799, 17.517], [-8.033, 0.805, 17.373], [-4.087, 3.557, 17.525], [-2.119, 1.686, 18.694], [-6.032, 1.669, 18.71], [-2.109, 4.479, 18.597], [-6.045, -1.065, 18.662]]}}], "notes_on_the_results": {"notes": ["in cells 1 and 2 one or more of the contact's atoms have at least four N neighbours, as in their nitride, which the mixed layer's thickness can miss; the barrier is that of this reacted interface", "in cells 1 and 2 the two interfaces together hold much more N than the semiconductor's formula gives, as the search could add and remove atoms; a real contact with less N to draw on could have another barrier", "a negative interface energy may mean that the two crystals gain by reacting, or may come from where a free chemical potential was put in its range. The barrier is that of the arrangements found, and another search could give a different one", "the search could add or remove atoms at the chemical potentials given, as if from a reservoir, and the interface energy includes what that gained; had the two crystals been their only source, with pure elements left over, the same cells would give 0.03 J/m², or less if those elements reacted in turn"]}, "run_times": ["structure search with the learned potential PET-MAD, 6 runs (128 to 212 atoms): 492 to 1,344 s each on 16 vCPUs (AMD EPYC, Intel Xeon).", "r²SCAN relaxation in our DFT code, 2 runs (128 to 212 atoms): 550 to 629 s each on 16 vCPUs (AMD EPYC, Intel Xeon).", "r²SCAN single point in our DFT code (212 atoms): 2,142 s on 16 vCPUs (AMD EPYC).", "r²SCAN single point in our DFT code (128 atoms): 151 s on 16 vCPUs (AMD EPYC)."]}